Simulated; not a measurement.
{"formula": "YTiRh2", "space_group": "P4/mmm", "property": "electric field gradients and quadrupole couplings", "method": {"name": "r²SCAN", "program": "dft", "known_error": "In our tests on 74 crystals, 83 quadrupole couplings of various elements lay typically 10% from the measured ones, and within 25% four times in five, though small ones can be far off."}, "notes": ["The gradients are for atoms at rest. Vzz is the tensor's principal value of largest size. A coupling is the size of eQVzz/h, for the isotope's tabulated quadrupole moment Q (Stone, IAEA, INDC(NDS)-0833, 2021)."], "caution": "Some of these results are doubtful; see the notes after them.", "values": {"sites": {"Y": {"Vzz_1e21_V_per_m2": -9.3, "asymmetry": 0.0}, "Ti": {"Vzz_1e21_V_per_m2": 0.38, "asymmetry": 0.0, "Vzz_axis": "along c", "isotope": "49Ti", "quadrupole_coupling_size_MHz": 2.3, "highest_NQR_line_MHz": 0.492}, "Rh": {"Vzz_1e21_V_per_m2": -1.94, "asymmetry": 0.0}}}, "structure": {"cell": {"a": 3.138, "c": 7.009}, "sites": [["Y", "1a", 0, 0, 0], ["Ti", "1b", 0, 0, 0.5], ["Rh", "2h", 0.5, 0.5, 0.2914]], "relaxed_in": "r²SCAN", "starting_structure": "a calculated one from the Alexandria database"}, "ground_state": {"method": "r²SCAN", "program": "dft", "energy_above_hull_meV_per_atom": 41, "magnetic_order": "none"}, "notes_on_the_results": {"notes": ["At Y and Rh, a coarser mesh of k-points may change the gradient by up to a quarter, or by 0.04 × 10²¹ V/m² where it is small."]}, "run_times": {"this_property": ["r²SCAN single point with electric field gradients (4 atoms, 14,256 k-points): 15 s on 16 vCPUs (AMD EPYC).", "r²SCAN single point with electric field gradients (4 atoms, 5,408 k-points): 21 s on 4 vCPUs (AMD EPYC).", "Together these used 5.4 vCPU-minutes."]}}